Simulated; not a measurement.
{"formula": "Sr4GeSe5", "space_group": "I4", "property": "electric field gradients and quadrupole couplings", "method": {"name": "r²SCAN+rVV10", "program": "dft", "known_error": "In our tests on 74 crystals, 83 quadrupole couplings of various elements lay typically 10% from the measured ones, and within 25% four times in five, though small ones can be far off."}, "notes": ["The gradients are for atoms at rest. Vzz is the tensor's principal value of largest size. A coupling is the size of eQVzz/h, for the isotope's tabulated quadrupole moment Q (Stone, IAEA, INDC(NDS)-0833, 2021). A site's number counts its element's sites in the structure's order.", "The remaining notes are on the crystal's structure and ground state.", "The gap in r²SCAN+rVV10 is typically 20 to 30% too narrow, by our tests."], "structure": {"cell": {"a": 9.719, "c": 6.2}, "sites": [["Sr", "8c", 0.0997, 0.3, 0], ["Ge", "2a", 0, 0, 0.4629], ["Se", "2a", 0, 0, 0.056], ["Se", "8c", 0.0968, 0.2913, 0.4988]], "relaxed_in": "r²SCAN+rVV10", "starting_structure": "a calculated one from the Alexandria database"}, "values": {"sites": {"Sr": {"Vzz_1e21_V_per_m2": -0.98, "asymmetry": 0.59, "isotope": "87Sr", "quadrupole_coupling_size_MHz": 7.22, "highest_NQR_line_MHz": 1.17}, "Ge": {"Vzz_1e21_V_per_m2": -11.7, "asymmetry": 0.0, "Vzz_axis": "along c (towards a neighbouring Se)", "isotope": "73Ge", "quadrupole_coupling_size_MHz": 55.2, "highest_NQR_line_MHz": 9.2}, "Se1": {"Vzz_1e21_V_per_m2": 21.5, "asymmetry": 0.0}, "Se2": {"Vzz_1e21_V_per_m2": 9.86, "asymmetry": 0.06}}}, "ground_state": {"method": "r²SCAN+rVV10", "program": "dft", "energy_above_hull_meV_per_atom": 57, "magnetic_order": "none"}, "notes_on_the_results": {"notes": ["By Löwdin's projections, Ge's p orbital along the axis of Vzz holds 0.67 electrons, and the two across it 0.55 each on average. These counts move charge from anions to cations, so they compare only between sites with like neighbours, and to about 0.03 electron. In our tests an imbalance of under 0.2 electron followed the gradient poorly."]}, "run_times": {"this_property": ["r²SCAN+rVV10 single point with electric field gradients (10 atoms, 160 k-points): 38 s on 4 vCPUs (AMD EPYC).", "r²SCAN+rVV10 single point (10 atoms, 160 k-points): 51 s on 4 vCPUs (AMD EPYC).", "Together these used 5.9 vCPU-minutes."]}}